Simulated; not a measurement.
{"formula": "SrPd3As2", "space_group": "C2/m", "property": "Bader charges", "method": {"name": "r²SCAN, with Bader's analysis of the density", "program": "our DFT code", "known_error": "In our tests on over 100 crystals, our DFT code's and VASP's mean charges of an element differed by 0.01 e in the median, and by about 0.3 e at most, in perchlorates, where our DFT code's match a calculation with all the electrons."}, "notes": ["Sites are numbered by element in the order of the structure's list, and are given only where an element's atoms differ by 0.05 e or more.", "A Bader charge is not an oxidation state: in a salt it's usually smaller, and in an alloy it also counts how the atoms share the space.", "Our own script averages the atoms' charges, and gives any maximum of the density on a bond between two like atoms of a non-metal or metalloid to those atoms.", "Electrons between the atoms, as in an electride, count as an atom's unless the density has a maximum there."], "structure": {"cell": {"a": 17.054, "b": 4.116, "c": 10.192, "beta": 108.65}, "sites": [["Sr", "2a", 0, 0, 0], ["Sr", "4i", 0.1516, 0, 0.6965], ["Pd", "2d", 0, 0.5, 0.5], ["Pd", "4i", 0.0504, 0, 0.3259], ["Pd", "4i", 0.2244, 0, 0.3931], ["Pd", "4i", 0.3189, 0, 0.0342], ["Pd", "4i", 0.3664, 0, 0.7941], ["As", "4i", 0.2016, 0, 0.132], ["As", "4i", 0.3654, 0, 0.551], ["As", "4i", 0.4639, 0, 0.2253]], "relaxed_in": "r²SCAN", "starting_structure": "a calculated one from the Alexandria database"}, "values": {"mean_charges_e": {"Sr": 1.42, "Pd": -0.25, "As": -0.34}, "charges_of_unlike_sites_e": {"Pd1": -0.25, "Pd2": -0.23, "Pd3": -0.22, "Pd4": -0.29, "Pd5": -0.25, "As1": -0.27, "As2": -0.17, "As3": -0.58}, "mean_basin_volumes_Å3": {"Sr": 17.7, "Pd": 18.7, "As": 19.7}}, "ground_state": {"method": "r²SCAN", "program": "our DFT code", "energy_above_hull_meV_per_atom": 0, "magnetic_order": "none"}, "run_times": {"this_property": ["Our DFT code, r²SCAN single point with Bader charges (18 atoms, 288 k-points): 55 s on 16 vCPUs (Intel Xeon)."]}}